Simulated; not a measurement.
{"formula": "Ag2HgGeTe2Se2", "space_group": "C2", "property": "band gap under pressure", "method": {"name": "r²SCAN+rVV10, from cells of slightly less and more volume with the shape and atoms relaxed, at 0 K", "program": "dft", "known_error": "In our tests of r²SCAN on nine mostly stiff crystals without moments, the gap's dE/d ln V was on average 1.0 eV from the measured one and its dE/dP 7 meV per GPa, though a soft crystal's error per GPa can be many times that."}, "notes": ["The remaining notes are on the crystal's structure and ground state.", "The ground state's two gaps alone don't show whether spin–orbit coupling has inverted the bands.", "r²SCAN+rVV10 puts Cu's and Ag's filled d levels too high, so such a compound's gap is typically 0.6 to 1.1 eV too narrow, and can close."], "caution": "Some of these results are doubtful; see the notes after them.", "values": {"gap_slope_with_pressure_meV_per_GPa": 174, "gap_slope_with_log_volume_eV": -5.57, "least_direct_gap_slope_with_log_volume_eV": -5.57, "hydrostatic_bulk_modulus_GPa": 32.1}, "structure": {"cell": {"a": 13.499, "b": 6.108, "c": 6.079, "beta": 115.28}, "sites": [["Ag", "4c", 0.2451, 0, 0.2891], ["Hg", "2a", 0, 0.4065, 0], ["Ge", "2b", 0, 0.9214, 0.5], ["Te", "4c", 0.1357, 0.1824, 0.8364], ["Se", "4c", 0.1112, 0.7208, 0.3556]], "relaxed_in": "r²SCAN+rVV10", "starting_structure": "a calculated one from the Open Quantum Materials Database"}, "ground_state": {"method": "r²SCAN+rVV10", "program": "dft", "energy_above_hull_meV_per_atom": 32, "band_gap_eV": 0.23, "band_gap_with_spin_orbit_eV": 0.13, "magnetic_order": "none"}, "notes_on_the_results": {"notes": ["With 1% less and more volume (steps of 0.01 in ln V), and the shape and atoms relaxed, the pressure changes by +0.31 and −0.33 GPa, which is a bulk modulus of 32.1 GPa. Each 1% of volume changes a by 0.49%, b by 0.29% and c by 0.25%, and the angles too.", "The r²SCAN+rVV10 gap changes by +57 meV when squeezed and by −54 meV when stretched, so dE/d ln V is −5.57 eV and dE/dP is 173.7 meV per GPa.", "The gap stays direct, so the least direct gap has nearly the same slope.", "Spin–orbit coupling may invert the bands, and these values, which leave it out, could then be far off.", "The remaining notes are on the crystal's structure and ground state.", "The crystal's relaxation moved far from the starting structure."]}, "run_times": {"this_property": ["r²SCAN+rVV10 relaxation in a fixed cell, 7 runs (8 atoms, 200 k-points): from 15 s (1 step) to 42 s (6 steps) on 16 vCPUs (AMD EPYC), summing to 3.5 min.", "r²SCAN+rVV10 single point with band energies, 3 runs (8 atoms, bands at 185 k-points): from 15 s (120 k-points) to 17 s (96 k-points) on 16 vCPUs (AMD EPYC), summing to 49 s.", "Together these used 69 vCPU-minutes."]}}